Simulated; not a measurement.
{"formula": "AgGeTeSe", "space_group": "P4mm", "property": "plasma frequency and Fermi velocity", "method": {"name": "r²SCAN+rVV10", "program": "The DFT code and BoltzTraP2 26.3.1", "known_error": "In our tests on 28 metals, its plasma frequencies missed the measured ones by 13% in the median and were mostly too high, most of all in the magnets Fe and FeSn, at 1.7 and 2.6 times the measured."}, "notes": ["BoltzTraP2 interpolated the bands from 1514 irreducible k-points. The sums over the Fermi surface are at 300 K, without spin–orbit coupling. The plasma frequency is Drude's, unscreened. All electrons are taken to have one mean free path λ, which isn't calculated. Correlations that make electrons heavier are left out."], "caution": "The crystal's structure or ground state is in some doubt; see the notes after the results.", "values": {"plasma_frequency_eV": 4.98, "rms_fermi_velocity_1e5_m_per_s": 8.01, "resistivity_times_mean_free_path_1e-16_ohm_m2": 17.7, "lowest_plasma_frequency_eV": 0.75, "highest_plasma_frequency_eV": 6.07, "resistivity_times_mean_free_path_along_best_axis_1e-16_ohm_m2": 11.9, "resistivity_times_mean_free_path_along_worst_axis_1e-16_ohm_m2": 699}, "structure": {"cell": {"a": 3.892, "c": 6.392}, "sites": [["Ag", "1a", 0, 0, 0], ["Ge", "1b", 0.5, 0.5, 0.4387], ["Te", "1a", 0, 0, 0.5523], ["Se", "1b", 0.5, 0.5, 0.0652]], "relaxed_in": "r²SCAN+rVV10", "starting_structure": "a calculated one from the Alexandria database"}, "ground_state": {"method": "r²SCAN+rVV10", "program": "dft", "energy_above_hull_meV_per_atom": 60, "magnetic_order": "none"}, "notes_on_the_results": {"notes": ["The plasma frequency is 6.07 eV in the ab plane and 0.75 along c, with a root mean square of 4.98. On their own k-mesh, these sums have 0.36 states per eV and atom at the Fermi level.", "The resistivity times λ is 11.9 × 10⁻¹⁶ Ω m² in the ab plane and 699 along c, with a harmonic mean of 17.7.", "The remaining notes are on the crystal's structure and ground state.", "The crystal's relaxation moved far from the starting structure.", "The crystal's relaxation began in space group Cm with 4 atoms in the primitive cell, and ended within 0.03 Å of the higher symmetry of space group P4mm."]}, "run_times": {"this_property": ["r²SCAN+rVV10 single point with band energies (4 atoms, 432 k-points, bands at 199 k-points): 31 s on 4 vCPUs (Intel Xeon).", "r²SCAN+rVV10 single point with band energies, 4 runs (4 atoms, 432 k-points): from 7 s (bands at 320 k-points) to 20 s (bands at 1,514 k-points) on 16 vCPUs, summing to 50 s.", "BoltzTraP2, band interpolation and Boltzmann transport, 3 runs (4 atoms, 3 bands): from 7 s (199 irreducible k-points) to 11 s (1,514 irreducible k-points) on 4 vCPUs (Intel Xeon), summing to 25 s.", "Together these used 17 vCPU-minutes."]}}